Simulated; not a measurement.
{"formula": "ScNb3Fe8", "space_group": "R3m", "property": "magnetic moments under pressure", "method": {"name": "r²SCAN, from cells of slightly less and more volume with the shape and atoms relaxed, at 0 K", "program": "dft", "known_error": "In our tests of r²SCAN on three strongly magnetic metals, the net moment's fall with pressure was within 12% of the measured one in two of them, but three times too small in YFe₂, and in 29 crystals whose d ln m/d ln V was 1 or more, another meta-GGA found no magnetic order in half, and typically differed by a factor of two in the rest."}, "notes": ["The remaining notes are on the crystal's structure and ground state.", "r²SCAN puts the magnetic metals Cr, Fe and Co too low in energy beside many of their compounds, so one that has been made can seem unstable, most of all where that element is among its competing phases.", "r²SCAN can give a metal moments that are too large, or that the real one lacks, and can choose the wrong order."], "values": {"log_moment_slope_with_log_volume": 1.23, "hydrostatic_bulk_modulus_GPa": 157}, "structure": {"cell": {"a": 4.896, "c": 24.045}, "sites": [["Sc", "3a", 0, 0, 0], ["Nb", "3a", 0, 0, 0.126], ["Nb", "3a", 0, 0, 0.4989], ["Nb", "3a", 0, 0, 0.6233], ["Fe", "3a", 0, 0, 0.3122], ["Fe", "3a", 0, 0, 0.8123], ["Fe", "9b", 0.1664, 0.8336, 0.3957], ["Fe", "9b", 0.1667, 0.8333, 0.8953]], "relaxed_in": "r²SCAN", "starting_structure": "a calculated one from the Alexandria database"}, "ground_state": {"method": "r²SCAN", "program": "dft", "energy_above_hull_meV_per_atom": 8, "magnetic_order": "ferrimagnetic"}, "notes_on_the_results": {"notes": ["With 2% less and more volume (steps of 0.02 in ln V), and the shape and atoms relaxed, in the same magnetic order, the pressure changes by +3.30 and −2.98 GPa, which is a bulk modulus of 157 GPa. Each 1% of volume changes a by 0.33% and c by 0.34%.", "The integral of the spin density's size, which is 2.00 μB per atom, changes by −2.50% when squeezed and by +2.44% when stretched, so d ln m/d ln V is 1.23. The net moment changes by −0.269 and +0.306 μB per formula unit."]}, "run_times": {"this_property": ["r²SCAN relaxation in a fixed cell, 5 runs (12 atoms, 500 k-points, spin-polarised): from 27 s (2 steps) to 61 s (4 steps) on 16 vCPUs, summing to 3.5 min."]}}